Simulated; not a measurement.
{"material": "amorphous Ta₅₆W₂₅Ge₁₉ oxide", "family": "optical oxide films and glasses", "design": {"base": "Ta", "second": "Ge", "second_percent": 19, "third": "W", "third_percent": 25, "fourth": null, "fourth_percent": 0}, "nominal_atomic_percent": {"Ge": 5.38, "O": 71.67, "Ta": 15.86, "W": 7.08}, "method": "The learned potential PET-MAD-S 1.6 cooled 6 melts of about 100 atoms (starting temperature 3900 to 4300 K) at 85 to 95 K/ps, with its pressure corrected to DFT's, to 45% of their starting temperature, and then to 300 K in a few ps. r²SCAN+rVV10 then relaxed each glass's atoms and volume at 0 K. Springs kept the hot anions from pairing. So fast a quench leaves more disorder than a real glass has, and the composition may really crystallise or unmix. VASP then calculated the cells in r²SCAN+rVV10 at one k-point, without spin. A learned potential proposes how the ions follow a strain or a field, and directions in which it slides are pinned. That can leave one cell's modulus a fifth too high. The moduli are Voigt's averages, an upper bound. Neighbours are counted within 1.32 times the cation's usual distance to its three nearest anions, and their means are over the cations. The mean bond length averages each kind of bond's median. The formation energy is from the elements' crystals and molecules, with no correction. The electrons' responses are plain r²SCAN's. The spectrum is of independent electrons on a finer mesh, with the empty bands raised by HSE06's shift. Tauc's line is fitted where α is 30,000 to 200,000 per cm, and no gap is given where it ends well below the cells' lowest transitions. The index is at 633 nm, from ε∞ in a finite field, with that spectrum's dispersion.", "check_against_measurements": {"summary": "Against measurements on dense films and bulk glasses of oxides and oxynitrides, this method's mean error, and its root-mean-square error in a change, were: density 1% low and 5% (45 cases); Young's modulus 18% low and 21% (29 cases); index 1% high and 3% (34 cases); dielectric constant κ 3% low and 37% (76 cases); Tauc gap 13% low and 23% (31 cases, and 1 with no value). Over amorphous materials of all sorts, they were 1% high and 2% for 50 bond lengths, and 1% high and 13% for 53 coordination numbers. No formation energy or thermal conductivity was compared.", "properties": {"density": {"bar": "met", "least_change_taken_as_resolved": "12%"}, "Young's modulus": {"bar": "missed, with an error in a change of 21% (23% among films), against a bar of 11% and 64% for predicting no change", "least_change_taken_as_resolved": "26%"}, "refractive index": {"bar": "missed, with an error in a change of 4.1% among films, against a bar of 3.5% and 19% for predicting no change", "least_change_taken_as_resolved": "7%"}, "dielectric constant κ": {"bar": "missed, with an error in a change of 37% (45% among films), against a bar of 15% and 90% for predicting no change", "least_change_taken_as_resolved": "57%"}, "Tauc gap": {"bar": "missed, with an error in a change of 23%, against a bar of 9% and 39% for predicting no change", "least_change_taken_as_resolved": "26%"}, "mean bond length": {"bar": "missed, with an error in a change of 2.7% among films, against a bar of 2% and 22% for predicting no change", "least_change_taken_as_resolved": "4%"}, "mean coordination number": {"bar": "missed, with an error in a change of 13% (15% among films), against a bar of 10% and 69% for predicting no change", "least_change_taken_as_resolved": "17%"}}}, "density_g_per_cm3": {"mean": 6.371, "standard_error": 0.105, "cells": 6}, "youngs_modulus_gpa": {"mean": 67.54, "standard_error": 5.549, "cells": 6}, "refractive_index": {"mean": 1.975, "standard_error": 0.019, "cells": 4}, "static_dielectric_constant": {"mean": 14.174, "standard_error": 1.179, "cells": 4}, "tauc_gap_ev": {"mean": 4.367, "standard_error": 0.095, "cells": 4}, "mean_coordination": {"mean": 5.282, "standard_error": 0.074, "cells": 6}, "mean_bond_length_angstrom": {"mean": 1.896, "standard_error": 0.005, "cells": 6}, "formation_energy_ev_per_atom": {"mean": -2.584, "standard_error": 0.007, "cells": 6}, "neighbours": {"Ge": {"O": {"number": 4.344, "median_distance_angstrom": 1.758}}, "O": {"Ge": {"number": 0.323, "median_distance_angstrom": 1.758}, "Ta": {"number": 1.263, "median_distance_angstrom": 1.947}, "W": {"number": 0.502, "median_distance_angstrom": 1.857}}, "Ta": {"O": {"number": 5.656, "median_distance_angstrom": 1.947}}, "W": {"O": {"number": 5.143, "median_distance_angstrom": 1.857}}}, "spectrum": {"note": "Near and below the gap it includes the defect states that so fast a quench leaves.", "photon_energy_ev": [3.4, 3.9, 4.4, 4.9, 5.4, 5.9, 6.4, 6.9, 7.4], "epsilon_2": [0.0, 0.0, 0.077, 0.584, 2.049, 3.772, 4.711, 4.864, 4.375]}, "notes_on_the_results": {"remarks": ["HSE06's highest filled and lowest empty levels at Γ, which may be a defect's, lie 4.45, 4.28, 4.20, 4.25 eV apart in the cells. It puts the six levels on each side of the gap 1.06 eV further apart, on average, than r²SCAN does.", "Tauc's line is fitted to the cells' mean r²SCAN spectrum of independent electrons, raised by that much, where α is 30,000 to 200,000 cm⁻¹. α first reaches 10,000 cm⁻¹ at 4.50 eV and 100,000 cm⁻¹ at 5.10 eV.", "The cells' own indices are 1.940, 1.976, 2.027, 1.955, and those cells' mean density is 6.319 g/cm³."]}, "run_times": ["melt and quench on the learned potential PET-MAD-S 1.6, 5 runs (99 to 102 atoms): 8,403 to 9,998 s each on 4 vCPUs (AMD EPYC).", "r²SCAN+rVV10 relaxation in VASP, 6 runs (99 to 102 atoms): 1,021 to 2,300 s each on 16 vCPUs (AMD EPYC).", "r²SCAN response to a field in VASP, 4 runs (99 to 102 atoms): 1,835 to 3,441 s each on 16 vCPUs (AMD EPYC, Intel Xeon).", "r²SCAN response to a field in VASP (again, by damped steps, as the Born charges had missed their sum rule) (99 atoms): 3,712 s on 16 vCPUs (AMD EPYC).", "r²SCAN+rVV10 force constants in VASP, 4 runs (99 to 102 atoms): 990 to 2,178 s each on 16 vCPUs (AMD EPYC, Intel Xeon).", "r²SCAN+rVV10 elastic constants in VASP, 6 runs (99 to 102 atoms): 1,850 to 2,971 s each on 16 vCPUs (AMD EPYC, Intel Xeon).", "HSE06 levels in VASP, 4 runs (99 to 102 atoms): 223 to 545 s each on 16 vCPUs (AMD EPYC, Intel Xeon).", "r²SCAN optical spectrum in VASP, 4 runs (99 to 102 atoms): 532 to 1,322 s each on 16 vCPUs (AMD EPYC, Intel Xeon).", "melt and quench on the learned potential PET-MAD-S 1.6 (with VASP's single points, to correct its pressure) (102 atoms): 10,671 s on 4 vCPUs (AMD EPYC)."]}